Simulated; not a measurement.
{"formula": "CaPtGa5", "space_group": "P4/mmm", "property": "relaxed structure and formation energy", "method": {"name": "r²SCAN", "program": "dft", "known_error": "On alloys and other crystals with few anions or none in our tests, it missed measured formation enthalpies by 0.05 eV per atom and volumes by 1.5% on average. Its competing phases and elements may have used any of our builds. Put on one zero, their energies agreed within 0.13 meV per atom in nine of ten, but about one magnetic run in fifty ended in another state."}, "notes": ["A learned potential took the relaxation's first steps, and DFT finished it. No distortion of lower symmetry was looked for, except any that an order of spins or orbitals brings, so the crystal may be unstable against one.", "The values with spin–orbit coupling rest on a further run, with no atom moved. All the others leave it out.", "The hull is built from a list of measured and predicted phases of these elements, in the same method. Most of those were relaxed by a learned potential and then loosely by DFT, which in a few left the potential's cell as it was.", "In our tests the cohesive energies of 22 transition metals missed by 0.4 eV per atom on average, and a compound carries its elements' errors in proportion.", "The states at the Fermi level are averaged over about 0.1 eV.", "A label such as Ga1 counts that element's sites, in the structure's order.", "The formation energy is relative to fcc Ca, fcc Pt and α-Ga.", "Our list of phases has no other structure of this formula, so none was compared."], "structure": {"cell": {"a": 4.367, "c": 6.801}, "sites": [["Ca", "1a", 0, 0, 0], ["Pt", "1b", 0, 0, 0.5], ["Ga", "1c", 0.5, 0.5, 0], ["Ga", "4i", 0, 0.5, 0.2976]], "relaxed_in": "r²SCAN", "before_relaxation": {"source": "a calculated one from the Alexandria database", "space_group": "P4/mmm", "cell": {"a": 4.424, "c": 6.883}, "sites": [["Ca", "1a", 0, 0, 0], ["Pt", "1b", 0, 0, 0.5], ["Ga", "1c", 0.5, 0.5, 0], ["Ga", "4i", 0, 0.5, 0.2962]]}}, "values": {"formation_energy_eV_per_atom": -0.493, "energy_above_hull_meV_per_atom": 84, "cohesive_energy_eV_per_atom": 3.63, "band_gap_eV": 0.0, "states_at_fermi_level_per_eV_per_atom": 0.28, "unenhanced_sommerfeld_coefficient_mJ_per_K2_per_mol_of_atoms": 0.66, "density_g_per_cm3": 7.47, "volume_Å3_per_atom": 18.53, "magnetic_order": "none", "formation_energy_with_spin_orbit_eV_per_atom": -0.489, "band_gap_with_spin_orbit_eV": 0.0, "states_at_fermi_level_with_spin_orbit_per_eV_per_atom": 0.27, "dimensions_of_bonding": 3, "is_polar": false, "nearest_neighbours_Å": {"Pt–Ga": 2.58, "Ga–Ga": 2.75, "Ca–Ga": 2.98}, "neighbours": {"Ca": "12 Ga (8 at 2.98 and 4 at 3.09 Å)", "Pt": "8 Ga at 2.58 Å [cube]", "Ga1": "8 Ga at 2.98 Å and 4 Ca at 3.09 Å [cuboctahedron]", "Ga2": "2 Pt at 2.58 Å, 7 Ga (1 at 2.75, 2 at 2.98 and 4 at 3.09 Å) and 2 Ca at 2.98 Å"}, "shortest_distances_of_other_pairs_Å": {"Ca–Pt": 3.4}, "lowest_mixture_of_other_formulas": [{"formula": "Ca2Pt3Ga9", "space_group": "Cmcm", "share_of_atoms": 0.4, "formation_energy_eV_per_atom": -0.697, "structure_is_by_analogy": true}, {"formula": "Ca2PtGa10", "space_group": "I4/mmm", "share_of_atoms": 0.371, "formation_energy_eV_per_atom": -0.485, "structure_is_by_analogy": true}, {"formula": "CaPtGa6", "space_group": "P4/mmm", "share_of_atoms": 0.229, "formation_energy_eV_per_atom": -0.517, "structure_is_from": "OQMD"}], "energy_above_that_mixture_meV_per_atom": 84}, "notes_on_the_results": {"notes": ["No moments survive from a start with parallel spins."]}, "run_times": {"relaxation_and_ground_state": ["The learned potential PET-MAD, first guess at the structure, which DFT may not use (7 atoms): 13 s on 4 vCPUs (AMD EPYC).", "r²SCAN single point, 4 runs (7 atoms): from 9 s (64 k-points, spin-polarised) to 16 s (640 k-points) on 4 vCPUs (Intel Xeon), summing to 49 s.", "r²SCAN relaxation (7 atoms, 294 k-points, 5 steps): 14 s on 4 vCPUs (Intel Xeon).", "r²SCAN single point with band energies (7 atoms, 384 k-points, bands at 160 k-points): 20 s on 4 vCPUs (Intel Xeon).", "r²SCAN single point with density of states (7 atoms, 245 k-points, 1,960-point k-mesh for the density of states): 18 s on 4 vCPUs (Intel Xeon).", "r²SCAN+SOC single point with density of states (7 atoms, 245 k-points, 1,960-point k-mesh for the density of states): 15 s on 16 vCPUs (Intel Xeon).", "Together these used 12 vCPU-minutes."]}}